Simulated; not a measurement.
{"formula": "ZnCo2O4", "space_group": "Fd-3m", "property": "effective masses", "method": {"name": "r²SCAN+U without spin–orbit coupling or phonons, as the bare bands' conductivity masses, averaged over each edge's carriers at 300 K", "program": "The DFT code and BoltzTraP2 26.3.1"}, "notes": ["The distance to the next band is the least at one k-point, among the states within 0.1 eV of the edge.", "Coordinates of k are in the reciprocal axes of the conventional cell.", "The remaining notes are on the crystal's structure and ground state.", "In a compound of low-spin Fe, Co or Ni without moments, the gap in r²SCAN+U can be too wide as well as too narrow."], "caution": "Some of these results are doubtful; see the notes after them.", "values": {"electron_mass_mₑ": 0.95, "electron_density_of_states_mass_mₑ": 3.0, "effective_density_of_conduction_states_at_300_K_per_cm3": 1.3e+20, "conduction_bottom_at": "near k = (0.89, 0, 0)", "distance_to_the_next_conduction_band_eV": 0.0, "hole_mass_mₑ": 4.6, "hole_density_of_states_mass_mₑ": 17, "effective_density_of_valence_states_at_300_K_per_cm3": 1.8e+21, "valence_top_at": "near k = (0.68, 0.68, 0)", "distance_to_the_next_valence_band_eV": 0.0}, "structure": {"origin_choice": 2, "cell": {"a": 8.068}, "sites": [["Zn", "8a", 0.125, 0.125, 0.125], ["Co", "16d", 0.5, 0.5, 0.5], ["O", "32e", 0.2638, 0.2638, 0.2638]], "relaxed_in": "r²SCAN+U (U = 2.3 eV on Co)", "starting_structure": "a calculated one from the Materials Project"}, "ground_state": {"method": "r²SCAN+U", "program": "dft", "energy_above_hull_meV_per_atom": 0, "magnetic_order": "none"}, "notes_on_the_results": {"on_the_method": {"known_error": "We have no test on bands as narrow as its holes', whose masses depend strongly on the functional and the U, and whose real carriers often hop as small polarons."}}, "run_times": {"this_property": ["r²SCAN+U single point with band energies, 3 runs (14 atoms, 7×7×7 k-mesh): from 9 s (bands at 2 k-points) to 19 s (bands at 63 k-points) on 4 vCPUs (Intel Xeon), summing to 41 s.", "r²SCAN+U single point with band energies, 4 runs (14 atoms, 7×7×7 k-mesh): from 10 s (bands at 133 k-points) to 24 s (bands at 320 k-points) on 16 vCPUs (Intel Xeon), summing to 57 s.", "BoltzTraP2, band interpolation and Boltzmann transport (14 atoms, 10 bands, 427 irreducible k-points): 20 s on 4 vCPUs (Intel Xeon).", "Together these used 19 vCPU-minutes."]}}